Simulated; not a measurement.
{"formula": "PtScTaO6", "space_group": "P4_2nm", "property": "lattice thermal conductivity", "of": {"temperature_K": 300}, "method": {"name": "the phonons' Boltzmann equation with three-phonon, four-phonon and isotope scattering, and wave-like tunnelling between branches, on forces from r²SCAN", "program": "The DFT code, phono3py 4.13 and FourPhonon 1.3, with our own scripts for the force constants", "known_error": "In our test of r²SCAN near 300 K on 44 crystals that are bonded in three dimensions, it lay typically 13% above single crystals' measured values and 50% above polycrystals', and one in ten was off by a factor of 2."}, "notes": ["The conductivity is a mean over directions, for the perfect lattice as it is at 0 K, whether or not that survives to this temperature.", "The force constants were fitted to the forces in 78 randomly displaced supercells, with Born charges found by perturbation theory with r²SCAN.", "The strongest bonds set the cubic forces' share, which says little of a loosely held atom.", "The carriers' medians are weighted by the heat that each mode carries, and that of the free path needn't be the product of the other two. These medians follow whichever modes still carry the heat, so more scattering can raise them.", "Branches are counted from the lowest at each wavevector.", "The phonons' mesh has 405 wavevectors, and a listed mode's share of the heat is that of all its equivalent wavevectors together. The modes nearest Γ also stand for the longer waves that the mesh misses, so their shares, and those of the lowest frequencies, depend on the mesh.", "Tunnelling between branches is in the conductivity, and is left out of the shares of the heat and of the medians.", "The crystal is taken as perfectly ordered, and any mixing of its elements on one kind of site, as in a solid solution, would usually lower the conductivity, and greatly if their masses differ widely.", "Wavevectors q are in the reciprocal axes of the conventional cell.", "The values leave out spin–orbit coupling.", "The remaining notes are on the crystal's structure and ground state.", "In our tests on compounds of Rh, Ir, Pd, Pt or Au with oxygen or a halogen, the gap in r²SCAN was typically 30 to 50% narrower than HSE06's, which may itself be too wide."], "structure": {"cell": {"a": 4.707, "c": 9.396}, "sites": [["Pt", "2a", 0, 0, 0], ["Sc", "2a", 0, 0, 0.3295], ["Ta", "2a", 0, 0, 0.6619], ["O", "4c", 0.1857, 0.1857, 0.8305], ["O", "4c", 0.1994, 0.1994, 0.1618], ["O", "4c", 0.1997, 0.1997, 0.5096]], "relaxed_in": "r²SCAN", "starting_structure": "a calculated one from the Alexandria database"}, "values": {"conductivity_W_per_m_K": 15, "conductivity_by_axis_W_per_m_K": {"a": 15, "b": 15, "c": 16}, "isotopically_pure_conductivity_W_per_m_K": 15, "conductivity_in_100_nm_grains_W_per_m_K": 7.7, "conductivity_by_axis_within_one_100_nm_grain_W_per_m_K": {"a": 8.1, "b": 8.1, "c": 7.1}, "frequency_below_which_heat_is_carried_in_100_nm_grains_cm-1": {"50%": 88, "90%": 205}, "percent_of_heat_by_the_lowest_three_branches_in_100_nm_grains": 56, "lattice_thermal_diffusivity_mm2_per_s": 5.8, "isochoric_heat_capacity_MJ_per_m3_K": 2.65, "heat_carriers": {"median_free_path_nm": 110, "median_speed_km_per_s": 3.1, "median_lifetime_ps": 26, "percent_of_heat_capacity_that_carries_half_the_heat": 0.76}, "frequency_below_which_heat_is_carried_cm-1": {"50%": 68, "90%": 151}, "percent_of_heat_by_frequency_cm-1": {"0 to 50": 32, "50 to 75": 29, "75 to 100": 16, "100 to 125": 9, "125 to 150": 4, "150 to 175": 1, "175 to 200": 3, "200 to 225": 1, "over 225": 4}, "percent_of_heat_by_branch": {"1": 35, "2": 20, "3": 18, "4": 5, "5": 8, "6": 1, "7 to 54": 13}, "modes_that_carry_the_most_heat": [{"branch": 1, "at": "q = (1/9, 0, 0)", "equivalent_wavevectors": 4, "frequency_cm-1": 26, "speed_km_per_s": 3.3, "lifetime_ps": 280, "percent_of_heat": 7.7}, {"branch": 3, "at": "q = (1/9, 0, 1/5)", "equivalent_wavevectors": 8, "frequency_cm-1": 68, "speed_km_per_s": 6.3, "lifetime_ps": 32, "percent_of_heat": 5.2}, {"branch": 3, "at": "q = (0, 0, 1/5)", "equivalent_wavevectors": 2, "frequency_cm-1": 51, "speed_km_per_s": 7.1, "lifetime_ps": 80, "percent_of_heat": 4.4}, {"branch": 1, "at": "q = (1/9, 0, 1/5)", "equivalent_wavevectors": 8, "frequency_cm-1": 33, "speed_km_per_s": 3.0, "lifetime_ps": 85, "percent_of_heat": 3.2}, {"branch": 2, "at": "q = (1/9, 1/9, 0)", "equivalent_wavevectors": 4, "frequency_cm-1": 37, "speed_km_per_s": 3.1, "lifetime_ps": 140, "percent_of_heat": 3.0}, {"branch": 1, "at": "q = (1/9, 1/9, 1/5)", "equivalent_wavevectors": 8, "frequency_cm-1": 33, "speed_km_per_s": 2.7, "lifetime_ps": 100, "percent_of_heat": 2.8}, {"branch": 3, "at": "q = (1/9, 0, 0)", "equivalent_wavevectors": 4, "frequency_cm-1": 44, "speed_km_per_s": 5.5, "lifetime_ps": 34, "percent_of_heat": 2.6}, {"branch": 1, "at": "q = (2/9, 1/9, 0)", "equivalent_wavevectors": 8, "frequency_cm-1": 52, "speed_km_per_s": 5.3, "lifetime_ps": 26, "percent_of_heat": 2.4}], "heat_capacity_weighted_anharmonic_linewidth_percent_of_frequency": 1.2, "cubic_forces_at_classical_thermal_displacements_percent_of_harmonic": 14, "four_phonon_percent_of_heat_carrying_phonons_scattering": 4, "tunnelling_percent_of_conductivity": 2}, "ground_state": {"method": "r²SCAN", "program": "dft", "energy_above_hull_meV_per_atom": 53, "magnetic_order": "none"}, "notes_on_the_results": {"notes": ["The conductivity would be 4% higher without four-phonon scattering, and unchanged in the relaxation-time approximation.", "Our own correction for the longest sound waves, which phono3py's mesh samples poorly, gives 16% of the conductivity.", "The grains' walls are taken to scatter every phonon. The conductivity in grains includes 0.35 W/(m K) of tunnelling, which was calculated again with the walls' scattering added to the modes' widths. The values by axis within one grain include tunnelling.", "By the fitted force constants, the lowest optical mode at Γ is 80 cm⁻¹, moving the atoms mostly perpendicular to c, with 71% of its kinetic energy on Ta, 12% on Pt and 10% on Sc; and the lowest mode of the waves that double the cell, at Z, is 53 cm⁻¹, moving the atoms mostly perpendicular to c, with 44% of its kinetic energy on Ta, 30% on Pt, 14% on O and 11% on Sc. A mode can be low because its atoms are heavy, so these shares needn't show which atom is held most loosely.", "A separate calculation of its harmonic spectrum, by frozen waves, found no imaginary mode at its own wavevectors."]}, "run_times": {"this_property": ["Drawing of randomly displaced supercells: 2 s on 4 vCPUs (Intel Xeon).", "r²SCAN single point, 82 runs: from 10 s (54 atoms, 12 k-points) to 60 s (90 atoms, 3×3×3 k-mesh) on 16 vCPUs (AMD EPYC), summing to 26 min.", "r²SCAN DFPT permittivity and Born charges with their ground state (18 atoms, 64 k-points, further k-points of its own for the field's response): 30 s on 16 vCPUs (AMD EPYC).", "phono3py and FourPhonon, phonon Boltzmann transport with three-phonon scattering and randomly sampled four-phonon processes, after a fit of force constants to given forces (18 atoms, 405 three-phonon q-points): 4.2 min on 16 vCPUs (AMD EPYC).", "Together these used 8.2 vCPU-hours."]}}